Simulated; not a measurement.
{"formula": "La5Ir4Sn10", "space_group": "P4/mbm", "property": "Bader charges", "method": {"name": "r²SCAN, with Bader's analysis of the density", "program": "our DFT code", "known_error": "In our tests on over 100 crystals, our DFT code's and VASP's mean charges of an element differed by 0.01 e in the median, and by about 0.3 e at most, in perchlorates, where our DFT code's match a calculation with all the electrons."}, "notes": ["Sites are numbered by element in the order of the structure's list, and are given only where an element's atoms differ by 0.05 e or more.", "A Bader charge is not an oxidation state: in a salt it's usually smaller, and in an alloy it also counts how the atoms share the space.", "Our own script averages the atoms' charges, and gives any maximum of the density on a bond between two like atoms of a non-metal or metalloid to those atoms.", "Electrons between the atoms, as in an electride, count as an atom's unless the density has a maximum there.", "The values leave out spin–orbit coupling."], "structure": {"cell": {"a": 14.196, "c": 4.719}, "sites": [["La", "2a", 0, 0, 0], ["La", "4h", 0.1109, 0.6109, 0.5], ["La", "4h", 0.3229, 0.8229, 0.5], ["Ir", "8i", 0.0272, 0.2453, 0], ["Sn", "4g", 0.4295, 0.9295, 0], ["Sn", "8i", 0.1546, 0.8015, 0], ["Sn", "8j", 0.0018, 0.1636, 0.5]], "relaxed_in": "r²SCAN", "starting_structure": "a calculated one from the Materials Project"}, "values": {"mean_charges_e": {"La": 1.48, "Ir": -1.46, "Sn": -0.16}, "charges_of_unlike_sites_e": {"La1": 1.46, "La2": 1.53, "La3": 1.45, "Sn1": -0.47, "Sn2": -0.16, "Sn3": 0.0}, "mean_basin_volumes_Å3": {"La": 23.2, "Ir": 25.9, "Sn": 25.6}}, "ground_state": {"method": "r²SCAN", "program": "our DFT code", "energy_above_hull_meV_per_atom": 12, "magnetic_order": "none"}, "run_times": {"this_property": ["Our DFT code, r²SCAN single point with Bader charges (38 atoms, 108 k-points): 62 s on 16 vCPUs (AMD EPYC)."]}}